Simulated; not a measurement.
{"formula": "SnTe", "space_group": "Fm-3m", "property": "the optical frequencies, with the atoms that move in each", "method": {"name": "lattice dynamics at Γ, starting from the crystal as relaxed in optB86b-vdW", "program": "VASP 6.6.1", "run_in": "optB86b-vdW", "as_run": ["VASP calculated the vibrations at Γ from displacements in optB86b-vdW, for the relaxed crystal."], "by_quantity": ["highest phonon at Γ without LO–TO splitting: optB86b-vdW; too near zero to be told from an imaginary frequency"], "in_general": "The harmonic frequencies at the zone centre of the primitive cell are calculated in the ground state's own method and magnetic order, for a metal or an insulator. They leave out the longitudinal shift, anharmonicity and the rest of the zone, so they can't show that a crystal is stable. Against 15 or more crystals' measurements, r²SCAN's and HSE06's highest frequency was typically 2 or 3% off, more if soft. Our DFT code gives the force constants, or VASP the forces on displaced atoms, from which our own scripts take them. The scripts impose the crystal's symmetry and the acoustic sum rule, and find the modes."}, "notes": ["VASP calculated the vibrations at Γ from displacements in optB86b-vdW, for the relaxed crystal."], "caution": "Some of these results are doubtful; see the notes after them.", "structure": {"cell": {"a": 6.358}, "sites": [["Sn", "4a", 0, 0, 0], ["Te", "4b", 0.5, 0.5, 0.5]], "relaxed_in": "optB86b-vdW", "starting_structure": "a measured one from the Crystallography Open Database"}, "values": {"lowest_optical_vibration_at_Γ_in_cm⁻¹": 12, "highest_vibration_at_Γ_without_the_longitudinal_shift_in_cm⁻¹": 12}, "notes_on_the_results": {"notes": ["Optical vibrations at Γ in cm⁻¹: 12 (×3). Its kinetic energy is 52% Sn and 48% Te.", "The lowest frequency is too near zero to tell whether the crystal would distort, since for such a vibration a real one under 20 cm⁻¹ can't be told from an imaginary one.", "Each element's frequency in cm⁻¹, if one of its atoms moved in every primitive cell, all in step, with the other atoms held, as a root mean square over sites and directions: Sn 8 and Te 8. The root mean square of all the frequencies at Γ, with the three acoustic ones as zero, is 8 cm⁻¹."], "on_the_method": {"caveats": ["The lowest frequency is too near zero to tell whether the crystal would distort, since for such a vibration a real one under 20 cm⁻¹ can't be told from an imaginary one."]}}, "run_times": {"this_calculation": ["VASP, optB86b-vdW forces in one displaced cell for Γ phonons, 2 runs (2 atoms, 15×15×15 k-mesh): 6.7 to 7.8 min each on 4 vCPUs (AMD EPYC)."]}}